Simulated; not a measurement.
{"formula": "Li3TiV2O6", "space_group": "P-1", "property": "effective masses", "method": {"name": "r²SCAN+U without spin–orbit coupling or phonons, as the bare bands' conductivity masses, averaged over each edge's carriers at 300 K", "program": "The DFT code and BoltzTraP2 26.3.1"}, "notes": ["A carrier's mass is the harmonic mean over directions.", "The distance to the next band is the least at one k-point, among the states within 0.1 eV of the edge.", "The moments are held in their order, which a real crystal may have lost at 300 K. Another order, even of nearly the same energy, can halve or double a heavy mass.", "These masses can depend strongly on the U, and with the same U two codes differed by a quarter in one of our tests. Real carriers in such a crystal may hop as small polarons, which are left out.", "The remaining notes are on the crystal's structure and ground state.", "The crystal's structure is within 0.1 Å of space group C2/m.", "In our tests on oxides, the gap in r²SCAN with a U missed measured ones by 0.5 eV on average, and was about as often too wide as too narrow.", "r²SCAN+U can choose the wrong magnetic order, or give one to a crystal that really has none.", "With a U, an order of the d orbitals can distort a crystal far more than it really does."], "caution": "Some of these results are doubtful; see the notes after them.", "values": {"electron_mass_mₑ": 2.1, "electron_masses_by_direction_mₑ": {"along a": 0.89, "at 14° from the normal to the ac plane": 4.0, "at 19° from c": 13}, "electron_density_of_states_mass_mₑ": 2.9, "effective_density_of_conduction_states_at_300_K_per_cm3": 1.3e+20, "distance_to_the_next_conduction_band_of_its_spin_eV": 0.41, "hole_mass_mₑ": 10, "hole_masses_by_direction_mₑ": {"at 10° from [110]": 6.8, "at 13° from [10−1]": 12, "at 24° from [1−11]": 15}, "hole_density_of_states_mass_mₑ": 7.4, "effective_density_of_valence_states_at_300_K_per_cm3": 5e+20, "distance_to_the_next_valence_band_of_its_spin_eV": 0.21}, "structure": {"cell": {"a": 2.943, "b": 5.972, "c": 6.548, "alpha": 75.39, "beta": 77.04, "gamma": 89.36}, "sites": [["Li", "1a", 0, 0, 0], ["Li", "2i", 0.3283, 0.6672, 0.3393], ["Ti", "1c", 0, 0.5, 0], ["V", "2i", 0.3409, 0.1552, 0.344], ["O", "2i", 0.1451, 0.5889, 0.6838], ["O", "2i", 0.1638, 0.0813, 0.6691], ["O", "2i", 0.4986, 0.2729, 0.0055]], "relaxed_in": "r²SCAN+U (U = 1.4 eV on Ti and 1 eV on V)", "starting_structure": "a calculated one from the Materials Project"}, "ground_state": {"method": "r²SCAN+U", "program": "dft", "energy_above_hull_meV_per_atom": 11, "magnetic_order": "antiferromagnetic"}, "notes_on_the_results": {"notes": ["The gap of these bands, 0.32 eV, is well under HSE06's, 0.94, but HSE06 can overstate the gaps of such compounds, so either may be the nearer.", "The real crystal may be a metal, without these band edges.", "The magnetic cell is twice as large as the crystal's primitive cell. That folds the bands, so the next band can be the same one, brought from another wavevector.", "The remaining notes are on the crystal's structure and ground state.", "The crystal's relaxation began in space group Cm with 12 atoms in the primitive cell, and didn't keep that symmetry.", "Against the structure on which the magnetic orders were first compared, the lowest one's relaxation strains the crystal by up to 2.9% and shifts atoms by up to 0.11 Å."], "on_the_method": {"known_error": "We have no test on magnets or on bands as narrow as its holes', whose masses depend strongly on the functional and the U, and whose real carriers often hop as small polarons."}}, "run_times": {"this_property": ["r²SCAN+U single point with band energies, 5 runs (24 atoms, 200 k-points, spin-polarised): from 80 s (bands at 123 k-points) to 4.4 min (bands at 320 k-points) on 16 vCPUs (Intel Xeon), summing to 14 min.", "BoltzTraP2, band interpolation and Boltzmann transport (24 atoms, 12 bands, 653 irreducible k-points): 13 s on 4 vCPUs (AMD EPYC).", "Together these used 3.8 vCPU-hours."]}}